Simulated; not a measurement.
{"formula": "GaAlN2", "space_group": "P-4m2", "property": "quasiparticle band gap", "method": {"name": "G₀W₀ from r²SCAN, without phonons or spin–orbit coupling, but for the values that name the coupling", "program": "dft", "known_error": "In our tests on 44 semiconductors without heavy atoms, none an oxide, G₀W₀ from r²SCAN missed the measured band gap by 0.15 eV on average, and was more often too wide."}, "notes": ["For the gap with spin–orbit coupling, each band edge is moved as the coupling moves it in r²SCAN.", "Excitons absorb light below this gap: by some tens of meV in a covalent semiconductor, by up to several tenths of an eV in an oxide, and by 1 to 4 eV where molecular ions or separate groups, such as NO₂⁻ or VO₄³⁻, hold them.", "The DFT code gives the quasiparticle levels, and our own scripts extrapolate them in plane waves and k-points and interpolate them onto a denser mesh of k-points."], "caution": "The crystal's structure or ground state is in some doubt; see the notes after the results.", "structure": {"cell": {"a": 3.139, "c": 4.423}, "sites": [["Ga", "1a", 0, 0, 0], ["Al", "1c", 0.5, 0.5, 0.5], ["N", "2g", 0, 0.5, 0.2609]], "relaxed_in": "r²SCAN", "starting_structure": "a calculated one from the Open Quantum Materials Database"}, "values": {"band_gap_eV": 4.67, "gap_type": "direct", "valence_top_at": "Γ", "conduction_bottom_at": "Γ", "least_direct_gap_eV": 4.67, "numerical_error_eV": 0.06, "quasiparticle_weight_at_valence_top": 0.79, "quasiparticle_weight_at_conduction_bottom": 0.83, "gap_between_the_same_states_in_r²SCAN_eV": 3.37, "gap_between_the_same_states_with_bare_exchange_eV": 11.2, "band_gap_with_spin_orbit_eV": 4.67, "least_direct_gap_with_spin_orbit_eV": 4.67}, "ground_state": {"method": "r²SCAN", "program": "dft", "energy_above_hull_meV_per_atom": 16, "band_gap_eV": 3.37, "magnetic_order": "none"}, "notes_on_the_results": {"notes": ["On 256 k-points, with the screening and the empty bands cut off at 100 eV, G₀W₀'s gap is an unconverged 4.47 eV. Extrapolating the mesh, from 64 and 256 points, changes that by −0.01 eV. Extrapolating the basis, by runs with harder PAW files and cutoffs of up to 600 eV on a coarser mesh, changes it by +0.22 eV. The numerical error is about ±0.06 eV, mostly from the basis.", "Spin–orbit coupling changes r²SCAN's gap by under 0.02 eV.", "The remaining notes are on the crystal's structure and ground state.", "Another structure of this formula, one from the Materials Project in space group P3m1, lies 8 meV per atom below the crystal."]}, "run_times": {"this_property": ["G₀W₀@r²SCAN quasiparticle energies with their ground state, 6 runs (4 atoms): from 6 s (8 k-points, 112 bands, 100 eV screening cutoff) to 84 s (8 k-points, 1,475 bands, 600 eV screening cutoff) on 4 vCPUs (AMD EPYC), summing to 2.7 min.", "r²SCAN single point with band energies (4 atoms, 192 k-points, bands at 33 k-points): 6 s on 4 vCPUs (AMD EPYC).", "r²SCAN+SOC single point with band energies (4 atoms, 192 k-points, with a search for the band edges over many further k-points): 8 s on 4 vCPUs (AMD EPYC).", "Together these used 12 vCPU-minutes."]}}